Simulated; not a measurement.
{"formula": "Y5Ru19P12", "space_group": "P-62m", "property": "Bader charges", "method": {"name": "r²SCAN, with Bader's analysis of the density", "program": "our DFT code", "known_error": "In our tests on over 100 crystals, our DFT code's and VASP's mean charges of an element differed by 0.01 e in the median, and by about 0.3 e at most, in perchlorates, where our DFT code's match a calculation with all the electrons."}, "notes": ["Sites are numbered by element in the order of the structure's list, and are given only where an element's atoms differ by 0.05 e or more.", "A Bader charge is not an oxidation state: in a salt it's usually smaller, and in an alloy it also counts how the atoms share the space.", "Our own script averages the atoms' charges, and gives any maximum of the density on a bond between two like atoms of a non-metal or metalloid to those atoms.", "Electrons between the atoms, as in an electride, count as an atom's unless the density has a maximum there."], "structure": {"cell": {"a": 12.448, "c": 3.964}, "sites": [["Y", "2c", "1/3", "2/3", 0], ["Y", "3g", 0.1837, 0, 0.5], ["Ru", "1a", 0, 0, 0], ["Ru", "3f", 0.5547, 0, 0], ["Ru", "3g", 0.7169, 0, 0.5], ["Ru", "6j", 0.185, 0.8075, 0], ["Ru", "6k", 0.1255, 0.4923, 0.5], ["P", "3f", 0.3733, 0, 0], ["P", "3f", 0.8149, 0, 0], ["P", "6k", 0.1716, 0.6945, 0.5]], "relaxed_in": "r²SCAN", "starting_structure": "a calculated one from the Materials Project"}, "values": {"mean_charges_e": {"Y": 1.76, "Ru": -0.19, "P": -0.43}, "charges_of_unlike_sites_e": {"Ru1": -0.9, "Ru2": 0.11, "Ru3": -0.2, "Ru4": -0.24, "Ru5": -0.18, "P1": -0.41, "P2": -0.55, "P3": -0.37}, "mean_basin_volumes_Å3": {"Y": 13.9, "Ru": 15.6, "P": 13.8}}, "ground_state": {"method": "r²SCAN", "program": "our DFT code", "energy_above_hull_meV_per_atom": 0, "magnetic_order": "none"}, "run_times": {"this_property": ["Our DFT code, r²SCAN single point with Bader charges (36 atoms, 208 k-points): 59 s on 16 vCPUs (AMD EPYC)."]}}